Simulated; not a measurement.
{"formula": "Y2FeAl4Ge2", "space_group": "I4/mmm", "property": "surface energy and work function", "of": {"face": "(0 0 1)", "termination": "Y, with Ge at 0.39 Å beneath it as cut"}, "method": {"name": "r²SCAN on a slab", "program": "dft", "known_error": "In our r²SCAN tests on four faces of Fe and Ni, work functions were 0.25 to 1.0 eV too low, and Fe's mean surface energy matched measurement; other magnets' are untested."}, "notes": ["The slab was started in the crystal's magnetic order, and no other was tried at the face.", "The surface stress is rough: in our test on one face of a metal, it went from 0.8 to 1.9 N/m with the mesh and the thickness.", "The moments are sizes, for each element's outermost atoms, however deep those lie. Each is within a sphere whose radius is about 0.4 of its atom's shortest bond, so a change in that bond at the face changes the value by that alone.", "The cut breaks 11.7 Y–Ge (2.99 Å) bonds per nm², for the two new faces together.", "The slab is bare and stoichiometric. A learned potential (PET-OMat) chose its cut and starting positions, from which r²SCAN relaxed it. A reconstruction may have been missed, and no other thickness was tried.", "The remaining notes are on the crystal's structure and ground state.", "r²SCAN can give a metal moments that are too large, or that the real one lacks, and can choose the wrong order."], "values": {"surface_energy_J_per_m2": 0.83, "work_function_eV": 3.05, "tensile_surface_stress_averaged_over_directions_N_per_m": 0.4, "outer_atoms_move_out_from_slab_middle_A": {"Y": -0.14}, "moment_within_spheres_of_topmost_atoms_μB": {"Fe": 0.74}, "their_moment_within_spheres_in_the_crystal_μB": {"Fe": 1.18}}, "structure": {"cell": {"a": 4.13, "c": 19.571}, "sites": [["Y", "4e", 0, 0, 0.1835], ["Fe", "2a", 0, 0, 0], ["Al", "8g", 0, 0.5, 0.0656], ["Ge", "4e", 0, 0, 0.3363]], "relaxed_in": "r²SCAN", "starting_structure": "a calculated one from the Materials Cloud three-dimensional crystals database, as copied in the data set Massive Atomic Diversity", "slab": {"atoms": 36, "thickness_A": 19.6, "surface_cell": {"a": 5.84, "b": 5.84, "gamma": 90.0}}}, "ground_state": {"method": "r²SCAN", "program": "dft", "energy_above_hull_meV_per_atom": 0, "magnetic_order": "antiferromagnetic"}, "run_times": {"this_property": ["The learned potential PET-OMat, first guess at the structure, which DFT may not use (18 atoms): 9 s on 4 vCPUs (Intel Xeon).", "The learned potential PET-OMat, screening and relaxations of candidate slabs, 4 runs: from 43 s (at most 96 atoms, 1 face) to 2.8 min (at most 96 atoms, 12 faces) on 16 vCPUs (AMD EPYC), summing to 5.3 min.", "r²SCAN relaxation in a fixed cell, 4 runs (spin-polarised, cell with vacuum): from 59 s (36 atoms, 49 k-points, 5 steps) to 2.2 min (54 atoms, 20 k-points, 5 steps) on 16 vCPUs (AMD EPYC), summing to 6.1 min.", "r²SCAN single point, 6 runs (spin-polarised): from 59 s (18 atoms, 700 k-points) to 2.4 min (54 atoms, 42 k-points, cell with vacuum) on 16 vCPUs (AMD EPYC), summing to 9.8 min.", "Together these used 5.7 vCPU-hours.", "These runs were for 3 cuts of its faces together."]}}